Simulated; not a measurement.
{"material": "Sc(0001) on TaN-ended TaN(0001) (ε-TaN structure)", "family": "metal films on ceramics with which they would react", "design": {"metal": "Sc(0001)", "substrate": "epsilon-TaN(0001):TaN"}, "interface": "Sc(0001) on TaN-ended TaN(0001) (ε-TaN structure)", "metal_structure": "hcp", "model": "A clean film on a clean face, at 0 K. It is strained to a common cell with at least six of its atoms to a layer, and never to a smaller one or a multiple of that, even where the two lattices match, so it usually meets the face at many different sites. The work of adhesion is the work to part them, or twice the metal's surface energy if that is less. The contact angle follows from it by the Young–Dupré equation.", "method": "r²SCAN+rVV10 with PAW at 450 eV, in the DFT code. The learned potential PET-MAD searched for the face's reconstruction and the film's placing, and DFT relaxed the lowest that it found, with the ceramic's lower half held and the film's outer layers rigid. There is no dipole correction. Each material's crystal and surface energy, and an insulator's band edges, were calculated once beforehand, and aren't among this design's timed runs.", "check_against_measurements": {"summary": "This method failed its check. On 45 pairs that would react, changes in the work of adhesion were 1.3 J/m² from those of liquid drops, mostly read at second hand, where 0.45 was allowed and predicting none gives 0.94. Under half of the large changes had the right sign. The drops' works were divided by 0.78, for temperature. A real drop lies on the products of its reaction, while this film lies on the unreacted crystal. The angle was not scored, and the height and any barrier are unchecked.", "properties": {}}, "warnings": ["This face's ending names its highest atoms, or an ionic crystal's highest cation, which needn't make up its whole outer plane."], "caution": "Some of these results are doubtful; see the notes after them.", "work_of_adhesion_J_per_m2": 3.0, "work_to_part_J_per_m2": 5.04, "work_to_part_before_sides_relax_J_per_m2": 7.26, "work_to_part_by_PET_MAD_J_per_m2": 4.59, "given_back_as_sides_relax_J_per_m2": {"film": 1.22, "ceramic": 1.0}, "contact_angle_degrees": 0, "metal_surface_energy_J_per_m2": 1.5, "ceramic_surface_energy_mean_of_both_faces_J_per_m2": 3.96, "first_layer_above_highest_ceramic_atom_angstrom": 1.66, "first_layer_to_nearest_ceramic_atom": {"Sc–Ta": {"least_angstrom": 2.85, "mean_angstrom": 2.9, "film_atoms": 7, "film_atoms_near_the_least": 7, "near_means_within_angstrom": 0.35}, "Sc–N": {"least_angstrom": 2.15, "mean_angstrom": 2.36, "film_atoms": 7, "film_atoms_near_the_least": 6, "near_means_within_angstrom": 0.35}}, "in_the_top_angstrom_of_a_cell_of_the_bare_face": "1 Ta and 3 N", "area_angstrom2": 70.0, "film_principal_strains": [0.0236, 0.0236], "angle_as_laid_between_film_shortest_in_plane_bond_and_face_shortest_repeat_degrees": 10.9, "k_mesh": [3, 3, 1], "crystals": ["TaN is indexed in P-62m, with a = 5.189 Å, c = 2.904 Å, as DFT relaxed it. It started from the Crystallography Open Database's entry 2106407, which PET-MAD relaxed first."], "structure_relaxed_by_PET_MAD": {"cell_angstrom": [[7.784, 4.494, 0.0], [-7.784, 4.494, 0.0], [0.0, 0.0, 27.82]], "elements": ["Ta", "Ta", "Ta", "N", "N", "N", "N", "N", "N", "N", "N", "N", "Ta", "Ta", "Ta", "Ta", "Ta", "Ta", "Ta", "Ta", "Ta", "N", "N", "N", "N", "N", "N", "N", "N", "N", "Ta", "Ta", "Ta", "Ta", "Ta", "Ta", "Ta", "Ta", "Ta", "N", "N", "N", "N", "N", "N", "N", "N", "N", "Ta", "Ta", "Ta", "Ta", "Ta", "Ta", "Sc", "Sc", "Sc", "Sc", "Sc", "Sc", "Sc", "Sc", "Sc", "Sc", "Sc", "Sc", "Sc", "Sc", "Sc", "Sc", "Sc", "Sc", "Sc", "Sc", "Sc", "Sc", "Sc", "Sc", "Sc", "Sc", "Sc", "Sc"], "positions_angstrom": [[-2.595, 4.493, 12.665], [0.0, -0.004, 12.699], [2.592, 4.495, 12.737], [-0.605, 4.503, 12.754], [-5.767, 4.497, 12.732], [4.59, 4.478, 12.757], [-1.008, 1.742, 12.731], [1.607, 6.231, 12.758], [-3.599, 6.212, 12.753], [-3.579, 2.762, 12.761], [-1.006, 7.237, 12.733], [1.583, 2.77, 12.748], [-2.597, 1.496, 11.32], [0.001, 5.991, 11.321], [2.594, 1.499, 11.316], [-0.005, 2.997, 11.319], [-5.186, 2.995, 11.323], [5.186, 2.992, 11.32], [-2.595, 4.493, 9.826], [-0.0, -0.002, 9.81], [2.593, 4.494, 9.817], [-0.568, 4.496, 9.816], [-5.76, 4.495, 9.818], [4.615, 4.494, 9.818], [-1.013, 1.75, 9.817], [1.585, 6.244, 9.818], [-3.608, 6.247, 9.814], [-3.609, 2.739, 9.816], [-1.013, 7.235, 9.818], [1.581, 2.744, 9.817], [-2.594, 1.498, 8.369], [-0.0, 5.992, 8.369], [2.594, 1.498, 8.369], [-0.0, 2.996, 8.369], [-5.189, 2.996, 8.369], [5.189, 2.996, 8.369], [-2.595, 4.494, 6.877], [-0.0, 0.001, 6.877], [2.594, 4.494, 6.877], [-0.566, 4.495, 6.921], [-5.755, 4.495, 6.921], [4.623, 4.495, 6.921], [-1.014, 1.757, 6.923], [1.58, 6.251, 6.923], [-3.609, 6.251, 6.923], [-3.61, 2.737, 6.92], [-1.015, 7.231, 6.92], [1.58, 2.737, 6.92], [-2.594, 1.499, 5.5], [0.0, 5.993, 5.5], [2.595, 1.499, 5.5], [-0.002, 2.997, 5.5], [2.592, 7.49, 5.5], [5.187, 2.997, 5.5], [-0.025, 12.008, 14.224], [2.63, 7.504, 14.237], [2.554, 10.506, 14.203], [7.824, 10.51, 14.224], [5.186, 11.939, 14.227], [5.212, 14.925, 14.212], [0.005, 9.006, 15.613], [0.234, 11.278, 17.307], [-2.993, 11.524, 17.143], [3.378, 10.189, 17.143], [2.493, 13.472, 16.341], [6.838, 9.802, 17.115], [5.538, 12.778, 17.292], [1.54, 7.463, 17.333], [-1.294, 12.212, 19.728], [3.154, 8.36, 19.728], [2.042, 11.57, 19.728], [8.713, 10.286, 19.728], [5.377, 10.928, 19.728], [4.266, 14.138, 19.728], [-0.182, 9.002, 19.728], [0.188, 10.928, 22.32], [-3.147, 11.57, 22.32], [3.524, 10.286, 22.32], [2.412, 13.496, 22.32], [6.86, 9.644, 22.32], [5.748, 12.854, 22.32], [1.3, 7.718, 22.32]]}, "structure_relaxed_by_DFT": {"cell_angstrom": [[7.784, 4.494, 0.0], [-7.784, 4.494, 0.0], [0.0, 0.0, 27.82]], "elements": ["Ta", "Ta", "Ta", "N", "N", "N", "N", "N", "N", "N", "N", "N", "Ta", "Ta", "Ta", "Ta", "Ta", "Ta", "Ta", "Ta", "Ta", "N", "N", "N", "N", "N", "N", "N", "N", "N", "Ta", "Ta", "Ta", "Ta", "Ta", "Ta", "Ta", "Ta", "Ta", "N", "N", "N", "N", "N", "N", "N", "N", "N", "Ta", "Ta", "Ta", "Ta", "Ta", "Ta", "Sc", "Sc", "Sc", "Sc", "Sc", "Sc", "Sc", "Sc", "Sc", "Sc", "Sc", "Sc", "Sc", "Sc", "Sc", "Sc", "Sc", "Sc", "Sc", "Sc", "Sc", "Sc", "Sc", "Sc", "Sc", "Sc", "Sc", "Sc"], "positions_angstrom": [[-2.592, 4.498, 12.623], [-0.002, 0.003, 12.715], [2.586, 4.496, 12.687], [-0.582, 4.51, 12.723], [-5.736, 4.501, 12.705], [4.603, 4.482, 12.703], [-1.03, 1.776, 12.708], [1.598, 6.254, 12.693], [-3.612, 6.228, 12.729], [-3.588, 2.754, 12.734], [-1.022, 7.216, 12.708], [1.571, 2.753, 12.693], [-2.596, 1.5, 11.297], [-0.002, 5.996, 11.293], [2.594, 1.498, 11.293], [-0.006, 2.997, 11.293], [-5.186, 3.003, 11.294], [5.19, 2.995, 11.296], [-2.594, 4.495, 9.803], [-0.001, 0.001, 9.802], [2.593, 4.495, 9.793], [-0.56, 4.495, 9.812], [-5.752, 4.494, 9.82], [4.624, 4.493, 9.817], [-1.018, 1.76, 9.821], [1.58, 6.255, 9.815], [-3.612, 6.257, 9.813], [-3.611, 2.733, 9.813], [-1.016, 7.229, 9.82], [1.577, 2.736, 9.814], [-2.594, 1.498, 8.369], [0.0, 5.992, 8.369], [2.594, 1.498, 8.369], [0.0, 2.996, 8.369], [-5.189, 2.996, 8.369], [5.189, 2.996, 8.369], [-2.595, 4.494, 6.877], [-0.0, 0.001, 6.877], [2.594, 4.494, 6.877], [-0.566, 4.495, 6.921], [-5.755, 4.495, 6.921], [4.623, 4.495, 6.921], [-1.014, 1.757, 6.923], [1.58, 6.251, 6.923], [-3.609, 6.251, 6.923], [-3.61, 2.737, 6.92], [-1.015, 7.231, 6.92], [1.58, 2.737, 6.92], [-2.594, 1.499, 5.5], [0.0, 5.993, 5.5], [2.595, 1.499, 5.5], [-0.002, 2.997, 5.5], [2.592, 7.49, 5.5], [5.187, 2.997, 5.5], [-0.015, 12.015, 14.202], [2.609, 7.505, 14.203], [2.503, 10.514, 14.195], [7.856, 10.548, 14.2], [5.18, 11.955, 14.204], [5.215, 14.898, 14.204], [-0.014, 9.011, 15.569], [0.255, 11.263, 17.257], [-2.99, 11.54, 17.093], [3.444, 10.209, 17.121], [2.507, 13.46, 16.266], [6.823, 9.764, 17.043], [5.555, 12.765, 17.238], [1.594, 7.466, 17.239], [-1.28, 12.211, 19.674], [3.167, 8.359, 19.674], [2.055, 11.569, 19.674], [8.727, 10.285, 19.674], [5.391, 10.927, 19.674], [4.279, 14.137, 19.674], [-0.168, 9.001, 19.674], [0.202, 10.927, 22.267], [-3.134, 11.569, 22.267], [3.538, 10.285, 22.267], [2.426, 13.495, 22.267], [6.874, 9.643, 22.267], [5.762, 12.853, 22.267], [1.314, 7.717, 22.267]]}, "work_of_adhesion_is_capped": "The calculated work to part is larger than the metal's own work of cohesion, so the work of adhesion is the latter. The work to part is the interface's, and a margin of under about 0.1 J/m² doesn't settle which would break first.", "notes_on_the_results": {"warnings": ["The first layer's atoms have moved sideways against one another by 1.0 Å in rms, so that layer has turned or rearranged under the rest of the film, and the results are for that structure. In PET-MAD this placing takes 4.59 J/m² to part, against a median of 4.59 for all 16.", "By PET-MAD's energies of known phases, these two would react, by 0.59 eV an atom. This is their contact before any new phase has grown."]}, "run_times": ["search of a film's placings with PET-MAD (82 atoms): 99 s on 16 vCPUs (AMD EPYC).", "r²SCAN+rVV10 relaxation of a slab, 6 runs (28 to 82 atoms): 24 to 1,134 s each on 16 vCPUs (AMD EPYC, Intel Xeon)."]}